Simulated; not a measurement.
{"series": "A free film of polar orthorhombic (Pca2₁) HfO2 with (011) faces, 6 layers of cations thick, at its crystal's own lattice", "what_changes": "what cancels the polarisation's bound charge", "about": "These values are gathered from the members' own records, and the series may have further members that aren't given here. A pair of members is compared in the methods that have both. The methods disagree on it if two put it in opposite orders, each by more than any stated margin, and it's otherwise too close to tell if one is within that margin. Signs are counted likewise. A percentage is null where the mean size is within the margin. Agreement between methods doesn't show that they're right.", "quantities": [{"quantity": "the film's gap, in eV", "methods_and_checks": [{"for": ["nothing"], "about": "Single points, in VASP unless another code is named, on r²SCAN+rVV10 structures that the learned potential PET-MAD searched, at 0 K with static nuclei. One-shot HSE06 is HSE06's energy and levels on r²SCAN+rVV10's orbitals, without self-consistency. The crystals' ionisation energies in HSE06, one-shot or self-consistent, against 9 from photoemission on oxides and GaN: 7% off on average (our mark is 10%), and 3 are too large in size; the changes between them are 71% off (mark 50%), and 24 of 27 go the right way. This missed our marks. A search with twice the effort, from another seed, found a lower form, by over 0.02 J/m², in 0 of 40 bare films that keep their phase. The largest gain was 0.00 J/m², or 0% of their mean surface energy. The records give the forms so found, but a film with no such start may have missed as much. One-shot gaps are wider than self-consistent ones by 10% in TiO2, 32% in CeO2, and within 5% of them in our other compounds that had both."}, {"for": ["1 × (F⁻ added on the polarisation's positive face and O replaced by F on its negative one)"], "about": "Single points, in VASP unless another code is named, on r²SCAN+rVV10 structures that the learned potential PET-MAD searched, at 0 K with static nuclei. One-shot HSE06 is HSE06's energy and levels on r²SCAN+rVV10's orbitals, without self-consistency. The crystals' ionisation energies in HSE06, one-shot or self-consistent, against 9 from photoemission on oxides and GaN: 7% off on average (our mark is 10%), and 3 are too large in size; the changes between them are 71% off (mark 50%), and 24 of 27 go the right way. This missed our marks. A search with twice the effort, from another seed, found a lower form, by over 0.02 J/m², in 3 of 34 films with an ending or moved ions that keep their phase. The largest gain was 0.09 J/m², or 8% of their mean surface energy. The records give the forms so found, but a film with no such start may have missed as much. One-shot gaps are wider than self-consistent ones by 10% in TiO2, 32% in CeO2, and within 5% of them in our other compounds that had both."}, {"for": ["1 × (OH⁻ added on the polarisation's positive face and H⁺ added on its negative one)"], "about": "Single points, in VASP unless another code is named, on r²SCAN+rVV10 structures that the learned potential PET-MAD searched, at 0 K with static nuclei. One-shot HSE06 is HSE06's energy and levels on r²SCAN+rVV10's orbitals, without self-consistency. The crystals' ionisation energies in HSE06, one-shot or self-consistent, against 9 from photoemission on oxides and GaN: 7% off on average (our mark is 10%), and 3 are too large in size; the changes between them are 71% off (mark 50%), and 24 of 27 go the right way. This missed our marks. A search with twice the effort, from another seed, found a lower form, by over 0.02 J/m², in 3 of 34 films with an ending or moved ions that keep their phase. The largest gain was 0.09 J/m², or 8% of their mean surface energy. The records give the forms so found, but a film with no such start may have missed as much. With hydrogen on the faces, the levels depend on which of several nearly tied arrangements is lowest. In 33 of our first 94 watered films with several forms, those within 0.1 eV of each other differed by over 0.5 eV in the vacuum's step, and by up to 1.9 eV, or 30% of an ionisation energy. One-shot gaps are wider than self-consistent ones by 10% in TiO2, 32% in CeO2, and within 5% of them in our other compounds that had both."}], "members": [{"member": "nothing", "note": "A film that we count as having left this phase is 0.52 J/m² lower in r²SCAN+rVV10. Its faces have over 11 μC/cm² of uncancelled charge. Any faces with which it leaves its phase are passed over, so its faces needn't be those that it has at other thicknesses.", "r²SCAN+rVV10": 3.37, "one-shot HSE06": 4.34, "HSE06": 4.14}, {"member": "1 × (F⁻ added on the polarisation's positive face and O replaced by F on its negative one)", "note": "The bare film that its change counts from is only metastable, 0.52 J/m² over one that has left the phase, in r²SCAN+rVV10.", "r²SCAN+rVV10": 4.32, "one-shot HSE06": 5.55, "HSE06": 5.35}, {"member": "1 × (OH⁻ added on the polarisation's positive face and H⁺ added on its negative one)", "note": "The bare film that its change counts from is only metastable, 0.52 J/m² over one that has left the phase, in r²SCAN+rVV10.", "r²SCAN+rVV10": 4.19, "one-shot HSE06": 5.3, "HSE06": 5.08}], "agreement": {"margin": 0.05, "all methods": {"on_each_member's_sign": {"agree": 3, "disagree": 0}, "on_each_pair's_order": {"agree": 3, "disagree": 0}}, "one-shot HSE06 against r²SCAN+rVV10": {"on_each_member's_sign": {"agree": 3, "disagree": 0}, "on_each_pair's_order": {"agree": 3, "disagree": 0}, "mean_difference": 1.1, "mean_absolute_difference_as_percent_of_the_mean_size": 27.9, "mean_absolute_difference_in_changes_between_members_as_percent_of_their_mean_size": 27.4}, "HSE06 against r²SCAN+rVV10": {"on_each_member's_sign": {"agree": 3, "disagree": 0}, "on_each_pair's_order": {"agree": 3, "disagree": 0}, "mean_difference": 0.897, "mean_absolute_difference_as_percent_of_the_mean_size": 22.6, "mean_absolute_difference_in_changes_between_members_as_percent_of_their_mean_size": 27.4}}}, {"quantity": "the crystal's ionisation energy through the film's faces, as their mean, in eV", "methods_and_checks": [{"for": ["nothing"], "about": "Single points, in VASP unless another code is named, on r²SCAN+rVV10 structures that the learned potential PET-MAD searched, at 0 K with static nuclei. One-shot HSE06 is HSE06's energy and levels on r²SCAN+rVV10's orbitals, without self-consistency. The crystals' ionisation energies in HSE06, one-shot or self-consistent, against 9 from photoemission on oxides and GaN: 7% off on average (our mark is 10%), and 3 are too large in size; the changes between them are 71% off (mark 50%), and 24 of 27 go the right way. This missed our marks. A search with twice the effort, from another seed, found a lower form, by over 0.02 J/m², in 0 of 40 bare films that keep their phase. The largest gain was 0.00 J/m², or 0% of their mean surface energy. The records give the forms so found, but a film with no such start may have missed as much. One-shot gaps are wider than self-consistent ones by 10% in TiO2, 32% in CeO2, and within 5% of them in our other compounds that had both."}, {"for": ["1 × (F⁻ added on the polarisation's positive face and O replaced by F on its negative one)"], "about": "Single points, in VASP unless another code is named, on r²SCAN+rVV10 structures that the learned potential PET-MAD searched, at 0 K with static nuclei. One-shot HSE06 is HSE06's energy and levels on r²SCAN+rVV10's orbitals, without self-consistency. The crystals' ionisation energies in HSE06, one-shot or self-consistent, against 9 from photoemission on oxides and GaN: 7% off on average (our mark is 10%), and 3 are too large in size; the changes between them are 71% off (mark 50%), and 24 of 27 go the right way. This missed our marks. A search with twice the effort, from another seed, found a lower form, by over 0.02 J/m², in 3 of 34 films with an ending or moved ions that keep their phase. The largest gain was 0.09 J/m², or 8% of their mean surface energy. The records give the forms so found, but a film with no such start may have missed as much. One-shot gaps are wider than self-consistent ones by 10% in TiO2, 32% in CeO2, and within 5% of them in our other compounds that had both."}, {"for": ["1 × (OH⁻ added on the polarisation's positive face and H⁺ added on its negative one)"], "about": "Single points, in VASP unless another code is named, on r²SCAN+rVV10 structures that the learned potential PET-MAD searched, at 0 K with static nuclei. One-shot HSE06 is HSE06's energy and levels on r²SCAN+rVV10's orbitals, without self-consistency. The crystals' ionisation energies in HSE06, one-shot or self-consistent, against 9 from photoemission on oxides and GaN: 7% off on average (our mark is 10%), and 3 are too large in size; the changes between them are 71% off (mark 50%), and 24 of 27 go the right way. This missed our marks. A search with twice the effort, from another seed, found a lower form, by over 0.02 J/m², in 3 of 34 films with an ending or moved ions that keep their phase. The largest gain was 0.09 J/m², or 8% of their mean surface energy. The records give the forms so found, but a film with no such start may have missed as much. With hydrogen on the faces, the levels depend on which of several nearly tied arrangements is lowest. In 33 of our first 94 watered films with several forms, those within 0.1 eV of each other differed by over 0.5 eV in the vacuum's step, and by up to 1.9 eV, or 30% of an ionisation energy. One-shot gaps are wider than self-consistent ones by 10% in TiO2, 32% in CeO2, and within 5% of them in our other compounds that had both."}], "members": [{"member": "nothing", "note": "A film that we count as having left this phase is 0.52 J/m² lower in r²SCAN+rVV10. Its faces have over 11 μC/cm² of uncancelled charge. Any faces with which it leaves its phase are passed over, so its faces needn't be those that it has at other thicknesses."}, {"member": "1 × (F⁻ added on the polarisation's positive face and O replaced by F on its negative one)", "note": "The bare film that its change counts from is only metastable, 0.52 J/m² over one that has left the phase, in r²SCAN+rVV10.", "r²SCAN+rVV10": 7.71, "one-shot HSE06": 8.46, "HSE06": 8.47}, {"member": "1 × (OH⁻ added on the polarisation's positive face and H⁺ added on its negative one)", "note": "The bare film that its change counts from is only metastable, 0.52 J/m² over one that has left the phase, in r²SCAN+rVV10.", "r²SCAN+rVV10": 6.86, "one-shot HSE06": 7.61, "HSE06": 7.61}], "agreement": {"margin": 0.05, "all methods": {"on_each_member's_sign": {"agree": 2, "disagree": 0}, "on_each_pair's_order": {"agree": 1, "disagree": 0}}, "one-shot HSE06 against r²SCAN+rVV10": {"on_each_member's_sign": {"agree": 2, "disagree": 0}, "on_each_pair's_order": {"agree": 1, "disagree": 0}, "mean_difference": 0.75, "mean_absolute_difference_as_percent_of_the_mean_size": 10.3, "mean_absolute_difference_in_changes_between_members_as_percent_of_their_mean_size": 0.0}, "HSE06 against r²SCAN+rVV10": {"on_each_member's_sign": {"agree": 2, "disagree": 0}, "on_each_pair's_order": {"agree": 1, "disagree": 0}, "mean_difference": 0.755, "mean_absolute_difference_as_percent_of_the_mean_size": 10.4, "mean_absolute_difference_in_changes_between_members_as_percent_of_their_mean_size": 1.2}}}, {"quantity": "the mean surface stress, in N/m", "methods_and_checks": [{"for": ["nothing"], "about": "Single points, in VASP unless another code is named, on r²SCAN+rVV10 structures that the learned potential PET-MAD searched, at 0 K with static nuclei. One-shot HSE06 is HSE06's energy and levels on r²SCAN+rVV10's orbitals, without self-consistency. It hasn't been checked against measurements. A search with twice the effort, from another seed, found a lower form, by over 0.02 J/m², in 0 of 40 bare films that keep their phase. The largest gain was 0.00 J/m², or 0% of their mean surface energy. The records give the forms so found, but a film with no such start may have missed as much."}, {"for": ["1 × (F⁻ added on the polarisation's positive face and O replaced by F on its negative one)", "1 × (OH⁻ added on the polarisation's positive face and H⁺ added on its negative one)"], "about": "Single points, in VASP unless another code is named, on r²SCAN+rVV10 structures that the learned potential PET-MAD searched, at 0 K with static nuclei. One-shot HSE06 is HSE06's energy and levels on r²SCAN+rVV10's orbitals, without self-consistency. It hasn't been checked against measurements. A search with twice the effort, from another seed, found a lower form, by over 0.02 J/m², in 3 of 34 films with an ending or moved ions that keep their phase. The largest gain was 0.09 J/m², or 8% of their mean surface energy. The records give the forms so found, but a film with no such start may have missed as much."}], "members": [{"member": "nothing", "note": "A film that we count as having left this phase is 0.52 J/m² lower in r²SCAN+rVV10. Its faces have over 11 μC/cm² of uncancelled charge. Any faces with which it leaves its phase are passed over, so its faces needn't be those that it has at other thicknesses."}, {"member": "1 × (F⁻ added on the polarisation's positive face and O replaced by F on its negative one)", "note": "The bare film that its change counts from is only metastable, 0.52 J/m² over one that has left the phase, in r²SCAN+rVV10.", "r²SCAN+rVV10": 1.8}, {"member": "1 × (OH⁻ added on the polarisation's positive face and H⁺ added on its negative one)", "note": "The bare film that its change counts from is only metastable, 0.52 J/m² over one that has left the phase, in r²SCAN+rVV10.", "r²SCAN+rVV10": 1.89}]}, {"quantity": "the vacuum's level beside the polarisation's negative face, over that beside its positive one, in eV", "methods_and_checks": [{"for": ["nothing"], "about": "Single points, in VASP unless another code is named, on r²SCAN+rVV10 structures that the learned potential PET-MAD searched, at 0 K with static nuclei. One-shot HSE06 is HSE06's energy and levels on r²SCAN+rVV10's orbitals, without self-consistency. It hasn't been checked against measurements. A search with twice the effort, from another seed, found a lower form, by over 0.02 J/m², in 0 of 40 bare films that keep their phase. The largest gain was 0.00 J/m², or 0% of their mean surface energy. The records give the forms so found, but a film with no such start may have missed as much."}, {"for": ["1 × (F⁻ added on the polarisation's positive face and O replaced by F on its negative one)"], "about": "Single points, in VASP unless another code is named, on r²SCAN+rVV10 structures that the learned potential PET-MAD searched, at 0 K with static nuclei. One-shot HSE06 is HSE06's energy and levels on r²SCAN+rVV10's orbitals, without self-consistency. It hasn't been checked against measurements. A search with twice the effort, from another seed, found a lower form, by over 0.02 J/m², in 3 of 34 films with an ending or moved ions that keep their phase. The largest gain was 0.09 J/m², or 8% of their mean surface energy. The records give the forms so found, but a film with no such start may have missed as much."}, {"for": ["1 × (OH⁻ added on the polarisation's positive face and H⁺ added on its negative one)"], "about": "Single points, in VASP unless another code is named, on r²SCAN+rVV10 structures that the learned potential PET-MAD searched, at 0 K with static nuclei. One-shot HSE06 is HSE06's energy and levels on r²SCAN+rVV10's orbitals, without self-consistency. It hasn't been checked against measurements. A search with twice the effort, from another seed, found a lower form, by over 0.02 J/m², in 3 of 34 films with an ending or moved ions that keep their phase. The largest gain was 0.09 J/m², or 8% of their mean surface energy. The records give the forms so found, but a film with no such start may have missed as much. With hydrogen on the faces, the levels depend on which of several nearly tied arrangements is lowest. In 33 of our first 94 watered films with several forms, those within 0.1 eV of each other differed by over 0.5 eV in the vacuum's step, and by up to 1.9 eV, or 30% of an ionisation energy."}], "members": [{"member": "nothing", "note": "A film that we count as having left this phase is 0.52 J/m² lower in r²SCAN+rVV10. Its faces have over 11 μC/cm² of uncancelled charge. Any faces with which it leaves its phase are passed over, so its faces needn't be those that it has at other thicknesses.", "r²SCAN+rVV10": 1.31, "r²SCAN": 1.31, "PBEsol": 1.19, "LDA": 1.17}, {"member": "1 × (F⁻ added on the polarisation's positive face and O replaced by F on its negative one)", "note": "The bare film that its change counts from is only metastable, 0.52 J/m² over one that has left the phase, in r²SCAN+rVV10.", "r²SCAN+rVV10": -1.96, "r²SCAN": -1.97, "PBEsol": -1.83, "LDA": -1.8}, {"member": "1 × (OH⁻ added on the polarisation's positive face and H⁺ added on its negative one)", "note": "The bare film that its change counts from is only metastable, 0.52 J/m² over one that has left the phase, in r²SCAN+rVV10.", "r²SCAN+rVV10": -1.18, "r²SCAN": -1.19, "PBEsol": -1.05, "LDA": -0.99}], "agreement": {"margin": 0.05, "all methods": {"on_each_member's_sign": {"agree": 3, "disagree": 0}, "on_each_pair's_order": {"agree": 3, "disagree": 0}}, "r²SCAN against r²SCAN+rVV10": {"on_each_member's_sign": {"agree": 3, "disagree": 0}, "on_each_pair's_order": {"agree": 3, "disagree": 0}, "mean_difference": -0.00667, "mean_absolute_difference_as_percent_of_the_mean_size": 0.4, "mean_absolute_difference_in_changes_between_members_as_percent_of_their_mean_size": 0.3}, "PBEsol against r²SCAN+rVV10": {"on_each_member's_sign": {"agree": 3, "disagree": 0}, "on_each_pair's_order": {"agree": 3, "disagree": 0}, "mean_difference": 0.0467, "mean_absolute_difference_as_percent_of_the_mean_size": 8.5, "mean_absolute_difference_in_changes_between_members_as_percent_of_their_mean_size": 7.6}, "LDA against r²SCAN+rVV10": {"on_each_member's_sign": {"agree": 3, "disagree": 0}, "on_each_pair's_order": {"agree": 3, "disagree": 0}, "mean_difference": 0.07, "mean_absolute_difference_as_percent_of_the_mean_size": 11.0, "mean_absolute_difference_in_changes_between_members_as_percent_of_their_mean_size": 10.1}}}, {"quantity": "the polar shift in the film's middle, as a percentage of the crystal's", "methods_and_checks": [{"for": ["nothing"], "about": "Single points, in VASP unless another code is named, on r²SCAN+rVV10 structures that the learned potential PET-MAD searched, at 0 K with static nuclei. One-shot HSE06 is HSE06's energy and levels on r²SCAN+rVV10's orbitals, without self-consistency. It hasn't been checked against measurements. A search with twice the effort, from another seed, found a lower form, by over 0.02 J/m², in 0 of 40 bare films that keep their phase. The largest gain was 0.00 J/m², or 0% of their mean surface energy. The records give the forms so found, but a film with no such start may have missed as much."}, {"for": ["1 × (F⁻ added on the polarisation's positive face and O replaced by F on its negative one)"], "about": "Single points, in VASP unless another code is named, on r²SCAN+rVV10 structures that the learned potential PET-MAD searched, at 0 K with static nuclei. One-shot HSE06 is HSE06's energy and levels on r²SCAN+rVV10's orbitals, without self-consistency. It hasn't been checked against measurements. A search with twice the effort, from another seed, found a lower form, by over 0.02 J/m², in 3 of 34 films with an ending or moved ions that keep their phase. The largest gain was 0.09 J/m², or 8% of their mean surface energy. The records give the forms so found, but a film with no such start may have missed as much."}, {"for": ["1 × (OH⁻ added on the polarisation's positive face and H⁺ added on its negative one)"], "about": "Single points, in VASP unless another code is named, on r²SCAN+rVV10 structures that the learned potential PET-MAD searched, at 0 K with static nuclei. One-shot HSE06 is HSE06's energy and levels on r²SCAN+rVV10's orbitals, without self-consistency. It hasn't been checked against measurements. A search with twice the effort, from another seed, found a lower form, by over 0.02 J/m², in 3 of 34 films with an ending or moved ions that keep their phase. The largest gain was 0.09 J/m², or 8% of their mean surface energy. The records give the forms so found, but a film with no such start may have missed as much. With hydrogen on the faces, the levels depend on which of several nearly tied arrangements is lowest. In 33 of our first 94 watered films with several forms, those within 0.1 eV of each other differed by over 0.5 eV in the vacuum's step, and by up to 1.9 eV, or 30% of an ionisation energy."}], "members": [{"member": "nothing", "note": "A film that we count as having left this phase is 0.52 J/m² lower in r²SCAN+rVV10. Its faces have over 11 μC/cm² of uncancelled charge. Any faces with which it leaves its phase are passed over, so its faces needn't be those that it has at other thicknesses.", "r²SCAN+rVV10": 74.0}, {"member": "1 × (F⁻ added on the polarisation's positive face and O replaced by F on its negative one)", "note": "The bare film that its change counts from is only metastable, 0.52 J/m² over one that has left the phase, in r²SCAN+rVV10.", "r²SCAN+rVV10": 108.0}, {"member": "1 × (OH⁻ added on the polarisation's positive face and H⁺ added on its negative one)", "note": "The bare film that its change counts from is only metastable, 0.52 J/m² over one that has left the phase, in r²SCAN+rVV10.", "r²SCAN+rVV10": 109.0}]}]}